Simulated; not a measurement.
{"formula": "LaYAl", "space_group": "I4mm", "property": "electric field gradients and quadrupole couplings", "method": {"name": "r²SCAN", "program": "dft", "known_error": "In our tests on 74 crystals, 83 quadrupole couplings of various elements lay typically 10% from the measured ones, and within 25% four times in five, though small ones can be far off."}, "notes": ["The gradients are for atoms at rest. Vzz is the tensor's principal value of largest size. A coupling is the size of eQVzz/h, for the isotope's tabulated quadrupole moment Q (Stone, IAEA, INDC(NDS)-0833, 2021)."], "caution": "Some of these results are doubtful; see the notes after them.", "values": {"sites": {"La": {"Vzz_1e21_V_per_m2": -14.6, "asymmetry": 0.0, "isotope": "139La", "quadrupole_coupling_size_MHz": 72.5, "highest_NQR_line_MHz": 15.5}, "Y": {"Vzz_1e21_V_per_m2": -2.82, "asymmetry": 0.0}, "Al": {"Vzz_1e21_V_per_m2": -1.99, "asymmetry": 0.0, "Vzz_axis": "along c", "isotope": "27Al", "quadrupole_coupling_size_MHz": 7.06, "highest_NQR_line_MHz": 2.12}}}, "structure": {"cell": {"a": 3.517, "c": 14.229}, "sites": [["La", "2a", 0, 0, 0], ["Y", "2a", 0, 0, 0.2851], ["Al", "2a", 0, 0, 0.6512]], "relaxed_in": "r²SCAN", "starting_structure": "a calculated one from the Alexandria database"}, "ground_state": {"method": "r²SCAN", "program": "dft", "energy_above_hull_meV_per_atom": 95, "magnetic_order": "none"}, "notes_on_the_results": {"notes": ["By Löwdin's projections, Al's p orbital along the axis of Vzz holds 0.85 electrons, and the two across it 0.70 each on average. These counts move charge from anions to cations, so they compare only between sites with like neighbours, and to about 0.03 electron. In our tests an imbalance of under 0.2 electron followed the gradient poorly.", "At La and Y, a coarser mesh of k-points may change the gradient by up to a quarter, or by 0.04 × 10²¹ V/m² where it is small."]}, "run_times": {"this_property": ["r²SCAN single point with electric field gradients (3 atoms, 11,979 k-points): 14 s on 16 vCPUs (Intel Xeon).", "r²SCAN single point with electric field gradients (3 atoms, 4,608 k-points): 32 s on 4 vCPUs (Intel Xeon).", "r²SCAN single point (3 atoms, 2,352 k-points): 18 s on 4 vCPUs (Intel Xeon).", "Together these used 7.1 vCPU-minutes."]}}